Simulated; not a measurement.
{"reaction": "Cu(acac)(PEt3) → Cu(acac) + PEt3", "what": "Loss of PEt3 from (acetylacetonato)(triethylphosphine)copper as a neutral molecule, in the gas", "ligands": {"acac": "acetylacetonato", "PEt3": "triethylphosphine"}, "about": "Each species is calculated as one uncharged molecule in vacuum, in its lowest form found, whatever its form in a real solid, liquid or vapour. Molecules are chosen to fill series, and some have never been made.", "series": ["Loss of L from Cu(acac)L as a neutral molecule, in the gas", "Loss of PEt3 from Cu(PEt3)Z as a neutral molecule, in the gas"], "method": {"program": "The DFT code, in Gaussian basis sets, with all electrons and scalar relativity (X2C).", "structures": "Shapes, conformers and spins were searched with the learned potential OrbMol-v2. The lowest few of each spin were then relaxed in PBE0-D3(BJ), which also gave the harmonic vibrations. That used x2c-TZVPPall on C and H, and the energies' basis on other atoms.", "energies": "Single points on those structures, each with a search for lower electronic states, in x2c-TZVPPall (quadruple zeta from K on) with added diffuse functions, and with no counterpoise correction. Open shells are unrestricted, and so is a singlet where that lowers it. Each species has the spin that is lowest in ωB97M-V, which is the main method. ωB97M(2) is a double hybrid. Its second-order term can fail badly for a partly filled d shell, above all in the first row.", "CCSD(T)": "On restricted Hartree–Fock orbitals, in x2c-TZVPPall, plus MP2's change on going to x2c-QZVPPall with added diffuse functions. Hf to Hg instead have cc-pwCVTZ-PP and cc-pwCVQZ-PP, with core potentials. The valence is correlated, with any shells just under it, and the rest is frozen. It isn't extrapolated to a complete basis.", "thermal_terms": "An ideal gas at 1 bar, of rigid rotors with PBE0-D3(BJ)'s unscaled harmonic vibrations. The entropy of modes under about 100 cm⁻¹ is damped by Grimme's formula. Only one conformer counts, so entropies and free energies of floppy molecules are rough. All the methods share these terms, and the spin–orbit shift.", "charges_and_bond_orders": "Intrinsic charges and spin populations come from the DFT code's own form of intrinsic atomic orbitals, and bond orders are Wiberg–Mayer indices in similar orbitals.", "spin_orbit_coupling": "Only degenerate radicals' first-order lowering is counted, from their PBE0 orbitals, or for a free atom from the DFT code's built-in PBE atom."}, "check_against_measurements": "On 25 measured binding enthalpies of neutral ligands (mostly CO on transition metals, and amines and ethers on group 13), ωB97M-V is off by a mean of 13 kJ/mol (12%), and misses the marks that were set beforehand. Its changes between like molecules are 52% off, and 23 of the 27 clear ones have the right sign. The other methods' mean errors are PBE0-D3(BJ) 14% (a miss), r²SCAN-D4 17% (a miss), ωB97M(2) 27% (a miss), CCSD(T) 9.9% on 18. CCSD(T)'s leaves out 2 cases with a free Cu atom or opposed spins, withheld by a rule made after this check showed that such values can be far off.", "check_of_the_search": "Of 139 random reactions that were searched again, with 2.5 times the effort and other random starts, 0 of 263 species and 2 of 32 saddles came out over 4 kJ/mol lower. The largest fall in a barrier was 41 kJ/mol (13%). The reaction enthalpies moved by a mean of 0.1 kJ/mol (0.04%). That leaves out 1 whose repeat hadn't ended.", "products_less_reactants": {"enthalpy_at_298_K_kJ_per_mol": {"ωB97M-V": 176.3, "PBE0-D3(BJ)": 189.1, "r²SCAN-D4": 210.4, "ωB97M(2)": 198.5, "CCSD(T)": 187.2}, "agreement": "The 5 values agree on its sign. They span 34 kJ/mol, or 19% of ωB97M-V's.", "its_parts_kJ_per_mol": {"ωB97M-V electronic energy": 183.0, "spin–orbit shift": 0.0, "PBE0-D3(BJ) zero-point energy": -4.5, "heating to 298 K": -2.3}, "PBE0-D3(BJ)_entropy_at_298_K_J_per_mol_K": 160, "ωB97M-V_Gibbs_energy_at_1_bar_kJ_per_mol": {"298 K": 129, "500 K": 93, "700 K": 58}, "D3(BJ)_dispersion's_part_of_PBE0's_value_kJ_per_mol": 19.8}, "the_broken_bond_in_PBE0-D3(BJ)": {"ligand": "PEt3", "distances_Å": {"Cu–P": 2.126}, "bond_order": 0.55, "relaxed_force_constant_N_per_m": 174, "ligand's_intrinsic_charge_e": 0.17, "ligand's_Bader_charge_e": 0.23, "electronic_energy_to_part_the_unrelaxed_fragments_kJ_per_mol": 220, "their_relaxation_afterwards_kJ_per_mol": {"the rest": -21, "the ligand": -4}}, "ceilings_on_the_rate": {"method": "A rough ceiling, as no path was searched: the equilibrium constant, times the rate at which the two products would rejoin if every collision of hard spheres 5 Å across did so, and at most kT/h. A barrier to rejoining, a change of spin or the need to line up makes the real rate lower, perhaps by powers of ten. It's the forward rate alone, in the high-pressure limit, so a small molecule at a reactor's pressure can be far slower, and a surface far faster. The rates aren't checked against measurements, and an error of 10 kJ/mol changes one 8-fold at 300 °C. The methods share their entropies, whose error can be tenfold too, and isn't in the spread.", "200 °C": {"log10_of_the_rate_per_s": {"ωB97M-V": -1.1, "PBE0-D3(BJ)": -2.6, "r²SCAN-D4": -4.9, "ωB97M(2)": -3.6, "CCSD(T)": -2.4}, "spread_across_methods_in_powers_of_ten": 3.8, "in_ωB97M-V": {"set_by": "the products' parting", "ΔH_kJ_per_mol": 174, "log10_of_the_prefactor_of_exp(−ΔH/RT)_per_s": 18.0}}, "300 °C": {"log10_of_the_rate_per_s": {"ωB97M-V": 2.3, "PBE0-D3(BJ)": 1.1, "r²SCAN-D4": -0.8, "ωB97M(2)": 0.3, "CCSD(T)": 1.3}, "spread_across_methods_in_powers_of_ten": 3.1, "in_ωB97M-V": {"set_by": "the products' parting", "ΔH_kJ_per_mol": 172, "log10_of_the_prefactor_of_exp(−ΔH/RT)_per_s": 18.0}}, "400 °C": {"log10_of_the_rate_per_s": {"ωB97M-V": 4.7, "PBE0-D3(BJ)": 3.7, "r²SCAN-D4": 2.1, "ωB97M(2)": 3.0, "CCSD(T)": 3.9}, "spread_across_methods_in_powers_of_ten": 2.7, "in_ωB97M-V": {"set_by": "the products' parting", "ΔH_kJ_per_mol": 170, "log10_of_the_prefactor_of_exp(−ΔH/RT)_per_s": 17.9}}}, "species": [{"species": "Cu(acac)(PEt3)", "name": "(acetylacetonato)(triethylphosphine)copper", "formula": "C11H22CuO2P", "spin": "singlet", "starts_relaxed": {"by the learned potential": 56, "by DFT, until clearly higher": 2}, "in_PBE0-D3(BJ)": {"bonds_to_the_centre": [{"ligand": "acac", "count": 1, "binds": "by 2 of its 2 possible donor atoms", "distances_Å": {"Cu–O": [1.946, 1.982]}, "sum_of_those_bonds'_orders": 0.4, "ligand's_intrinsic_charge_e": -0.79}, {"ligand": "PEt3", "count": 1, "distances_Å": {"Cu–P": 2.126}, "bond_order": 0.55, "relaxed_force_constant_N_per_m": 174, "ligand's_intrinsic_charge_e": 0.17}], "angles_degrees": {"O–Cu–O": [95], "O–Cu–P": [126, 139]}, "centre's_charge_e": {"intrinsic": 0.61, "Bader": 0.54}, "dipole_moment_D": 3.26, "highest_filled_level_eV": -5.48, "orbital_gap_eV": 5.02, "zero_point_energy_kJ_per_mol": 822.0, "entropy_at_298_K_J_per_mol_K": 639, "strongest_harmonic_infrared_bands_[cm⁻¹,km/mol]": [[1452, 180], [1514, 197], [1568, 395], [1657, 642], [3125, 102]], "atoms_Å": "Cu 0.000 0.000 0.000; C -4.205 -0.073 0.340; C -2.772 0.319 0.578; O -1.919 -0.307 -0.110; C -2.503 1.322 1.518; C -1.233 1.808 1.861; C -1.139 2.895 2.899; O -0.136 1.419 1.377; H -4.322 -1.139 0.546; H -4.905 0.491 0.953; H -4.446 0.077 -0.715; H -3.351 1.761 2.025; H -2.111 3.195 3.286; H -0.513 2.547 3.723; H -0.641 3.763 2.461; C 3.398 1.159 0.403; C 3.320 -0.319 0.053; P 1.792 -0.739 -0.872; C 2.162 -0.118 -2.558; C 1.012 -0.318 -3.532; C 1.933 -2.557 -1.073; C 1.582 -3.318 0.196; H 2.515 1.472 0.963; H 4.282 1.367 1.008; H 3.461 1.782 -0.492; H 3.301 -0.918 0.967; H 4.189 -0.643 -0.528; H 3.076 -0.603 -2.915; H 2.384 0.947 -2.452; H 1.251 0.108 -4.508; H 0.789 -1.376 -3.681; H 0.102 0.160 -3.165; H 2.946 -2.796 -1.414; H 1.247 -2.834 -1.876; H 0.567 -3.080 0.520; H 1.641 -4.395 0.032; H 2.259 -3.072 1.016"}}, {"species": "Cu(acac)", "name": "(acetylacetonato)copper", "formula": "C5H7CuO2", "spin": "singlet", "spins_tried": ["singlet", "triplet"], "starts_relaxed": {"by the learned potential": 30, "by DFT, until clearly higher": 2}, "in_PBE0-D3(BJ)": {"bonds_to_the_centre": [{"ligand": "acac", "count": 1, "binds": "by 2 of its 2 possible donor atoms", "distances_Å": {"Cu–O": [1.877, 1.877]}, "sum_of_those_bonds'_orders": 0.59, "ligand's_intrinsic_charge_e": -0.72}], "angles_degrees": {"O–Cu–O": [115]}, "centre's_charge_e": {"intrinsic": 0.71, "Bader": 0.69}, "dipole_moment_D": 0.89, "highest_filled_level_eV": -5.9, "orbital_gap_eV": 4.65, "zero_point_energy_kJ_per_mol": 295.5, "entropy_at_298_K_J_per_mol_K": 389, "strongest_harmonic_infrared_bands_[cm⁻¹,km/mol]": [[1438, 440], [1470, 78], [1496, 187], [1552, 335], [1607, 384]], "atoms_Å": "Cu 0.000 0.000 0.000; C -3.545 -0.303 1.868; C -2.378 0.107 1.014; O -1.358 -0.647 1.123; C -2.526 1.251 0.203; C -1.638 1.881 -0.692; C -2.121 3.107 -1.413; O -0.445 1.539 -0.979; H -4.401 0.359 1.760; H -3.230 -0.323 2.913; H -3.837 -1.321 1.603; H -3.492 1.729 0.281; H -1.451 3.939 -1.186; H -3.139 3.381 -1.148; H -2.060 2.933 -2.489"}}, {"species": "PEt3", "name": "triethylphosphine", "formula": "C6H15P", "smiles": "CCP(CC)CC", "spin": "singlet"}], "run_times": ["search over shapes, conformers and spins, with the learned potential OrbMol-v2, 3 runs (15 to 37 atoms): 41 to 507 s each on 4 vCPUs (AMD EPYC).", "PBE0-D3(BJ) relaxations and vibrations, in the DFT code (37 atoms): 763 s on 16 vCPUs (AMD EPYC).", "single points in four functionals, with PBE0's charges and bond orders, in the DFT code (37 atoms): 390 s on 16 vCPUs (AMD EPYC).", "PBE0-D3(BJ) relaxations and vibrations, in the DFT code, 2 runs (15 to 22 atoms): 71 to 197 s each on 8 vCPUs (AMD EPYC).", "single points in four functionals, with PBE0's charges and bond orders, in the DFT code, 2 runs (15 to 22 atoms): 69 to 237 s each on 8 vCPUs (AMD EPYC).", "CCSD(T) in a triple-zeta basis, and MP2 in a quadruple-zeta one, in the DFT code (37 atoms): 128 s on one H200.", "CCSD(T) in a triple-zeta basis, and MP2 in a quadruple-zeta one, in the DFT code, 2 runs (15 to 22 atoms): 225 to 247 s each on 16 vCPUs (AMD EPYC).", "PBE0-D3(BJ) single points of the two unrelaxed fragments, in the DFT code (15 atoms): 27 s on 16 vCPUs (AMD EPYC)."]}